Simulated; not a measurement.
{"formula": "NaYbS2", "space_group": "R-3m", "property": "a calculation that gave no result", "of": "relaxed structure and ground state", "method": {"name": "SCAN", "program": "VASP 6.6.1", "in_general": "The crystal is relaxed with density functional theory in VASP, a plane-wave PAW code, using SCAN, a meta-GGA functional, with spin. DFT starts from a learned potential's guess (PET-MAD or PET-OMat) where that lies near the starting structure, and from the starting structure too where the guess goes far. A few collinear magnetic orders are tried wherever a moment survives, and the relaxation keeps the starting symmetry unless such an order lowers it. All this is at 0 K, for perfectly ordered crystals, without zero-point energy, spin–orbit coupling, a Hubbard U or long-range dispersion forces. VASP gives the energies, forces and stresses, and our own optimiser moves the atoms and the cell, with the stress corrected for the finite cutoff."}, "notes": ["Its times may leave out other runs that it had begun."], "structure": {"relaxed_in": null, "starting_structure": "a measured one from the Crystallography Open Database", "before_relaxation": {"space_group": "R-3m", "cell": {"a": 3.901, "c": 19.736}, "sites": [["Na", "3a", 0, 0, 0], ["Yb", "3b", 0, 0, 0.5], ["S", "6c", 0, 0, 0.2428]]}}, "notes_on_the_results": {"notes": ["It was stopped before it finished."]}, "run_times": {"this_calculation": ["VASP, SCAN single point, 11 runs (light settings): from 2.6 min (4 atoms, 256 k-points) to 50 min (8 atoms, 128 k-points, spin-polarised) on 4 vCPUs, summing to 3.1 h.", "VASP, SCAN single point, 3 runs (spin-polarised): from 64 min (16 atoms, 64 k-points, light settings) to 3.2 h (8 atoms, 800 k-points) on 16 vCPUs, summing to 5.7 h.", "VASP, SCAN single point (16 atoms, 400 k-points, spin-polarised): 5.8 h on 32 vCPUs (AMD EPYC).", "The learned potential PET-OMat, finite-difference Hessian to precondition DFT's relaxation, 5 runs: from 9 s to 10 s (both of those: 4 atoms) on 4 vCPUs, summing to 46 s.", "VASP, SCAN relaxation, 3 runs (4 atoms, spin-polarised): from 47 min (242 k-points, 7 steps) to 73 min (1,372 k-points, 7 steps) on 16 vCPUs (AMD EPYC), summing to 2.8 h.", "VASP, SCAN relaxation (8 atoms, 800 k-points, spin-polarised, 5 steps): 2.6 h on 32 vCPUs (AMD EPYC).", "VASP, SCAN relaxation, unfinished (16 atoms, 400 k-points, spin-polarised): 5.0 h on 32 vCPUs (AMD EPYC).", "Together these used 581 vCPU-hours."]}}